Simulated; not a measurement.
{"formula": "CsLi2CeBr6", "space_group": "R-3", "property": "band gap", "method": {"name": "HSE06, without phonons or spin–orbit coupling", "program": "dft", "known_error": "We have no test on such magnets, and in our tests on 44 magnetic insulators of 3d metals HSE06 missed the measured gap by 0.7 eV on average."}, "notes": ["Coordinates of k are in the reciprocal axes of the conventional cell.", "The remaining notes are on the crystal's structure and ground state.", "r²SCAN+U can choose the wrong magnetic order, or give one to a crystal that really has none."], "caution": "The crystal's structure or ground state is in some doubt; see the notes after the results.", "structure": {"cell": {"a": 7.099, "c": 26.252}, "sites": [["Cs", "3a", 0, 0, 0], ["Li", "6c", 0, 0, 0.1697], ["Ce", "3b", 0, 0, 0.5], ["Br", "18f", 0.0014, 0.3474, 0.4403]], "relaxed_in": "r²SCAN+U (U = 1 eV on Ce)", "starting_structure": "a calculated one from the Alexandria database"}, "values": {"band_gap_eV": 4.83, "gap_type": "direct", "valence_top_at": "zone-boundary point k = (0.5, 0, 0.5)", "conduction_bottom_at": "zone-boundary point k = (0.5, 0, 0.5)", "least_direct_gap_eV": 4.83, "sizes_of_the_largest_moments_within_atomic_spheres_μB": {"Ce": 0.99}}, "ground_state": {"method": "r²SCAN+U", "program": "dft", "energy_above_hull_meV_per_atom": 32, "band_gap_eV": 2.15, "magnetic_order": "ferromagnetic", "kind_of_order_is_decided_in_this_method": false}, "notes_on_the_results": {"notes": ["Both edges belong to the majority spin.", "The valence bands are as high at the zone-boundary point k = (0, 0.5, 1), to within 0.01 eV.", "The remaining notes are on the crystal's structure and ground state.", "The magnetic order is undecided, since the lowest states are too close to rank with confidence. The spins lie 7.1 Å or more apart and hardly couple, so they would be paramagnetic at all but the lowest temperatures."]}, "run_times": {"this_property": ["HSE06 single point with band energies (10 atoms, 25 k-points, bands at 3 k-points, spin-polarised): 2.4 min on 16 vCPUs (Intel Xeon)."]}}